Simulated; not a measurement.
{"formula": "CoNiGa2", "space_group": "Fm-3m", "property": "magnetic ground state among collinear orders", "method": {"name": "r²SCAN", "program": "dft", "known_error": "On metals of V to Ni other than oxides and halides in our tests, it told rightly whether a magnet has a net moment or is an antiferromagnet in 82 of 96, made strong magnets' net moments 14% too large on average, and gave moments to 13 of 22 that have no magnetic order. Its competing phases and elements may have used any of our builds. Put on one zero, their energies agreed within 0.13 meV per atom in nine of ten, but about one magnetic run in fifty ended in another state."}, "notes": ["The moments are spins alone, and a site's is that within a sphere whose radius is about 0.4 of its atom's shortest bond.", "The polarisation is averaged over about 0.1 eV.", "Moments that are too large can reverse the polarisation's sign, as they do in iron.", "r²SCAN puts the magnetic metals Cr, Fe and Co too low in energy beside many of their compounds, so one that has been made can seem unstable, most of all where that element is among its competing phases.", "In our tests r²SCAN made most magnetic metals' net moments too large, a few by over half. A weak moment can be several times too large, and even a large one may not be real."], "caution": "Some of these results are doubtful; see the notes after them.", "structure": {"cell": {"a": 5.759}, "sites": [["Co", "4a", 0, 0, 0], ["Ni", "4b", 0.5, 0.5, 0.5], ["Ga", "8c", 0.25, 0.25, 0.25]], "relaxed_in": "r²SCAN", "starting_structure": "a calculated one from the Alexandria database"}, "values": {"magnetic_order": "ferromagnetic", "kind_of_order_is_decided_in_this_method": true, "net_moment_μB_per_formula_unit": 1.37, "magnetisation_T": 0.33, "site_moments_μB": {"Co": 1.18, "Ni": 0.31}, "spin_polarisation_at_fermi_level_percent": 23, "list_of_orders": [{"order": "parallel spins", "energy_meV_per_magnetic_atom": 0}, {"order": "spins opposed in 2/3 of the Co–Co pairs at 4.07 Å and none at 5.76 Å", "energy_meV_per_magnetic_atom": 39}, {"order": "spins opposed in 1/3 of the Co–Co pairs at 4.07 Å and 1/3 at 5.76 Å", "energy_meV_per_magnetic_atom": 49}, {"order": "spins opposed in 2/3 of the Co–Co pairs at 4.07 Å and 1/3 at 5.76 Å", "energy_meV_per_magnetic_atom": 64}]}, "ground_state": {"method": "r²SCAN", "program": "dft", "energy_above_hull_meV_per_atom": 33}, "notes_on_the_results": {"notes": ["By their coarse meshes of k-points, the list's energies can be several meV off.", "This is the lowest state found from seven collinear starts. The list's distances and energies, per Co, are from rougher runs with fewer k-points, on the structure relaxed from parallel spins. With the two compared states relaxed and with the full k-points, the best other state lies 35 meV per Co higher. The list leaves out further states, from +118 up."]}}